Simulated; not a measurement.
{"formula": "RbLuZnS3", "space_group": "Cmcm", "property": "Bader charges", "method": {"name": "r²SCAN+rVV10, with Bader's analysis of the density", "program": "our DFT code", "known_error": "In our tests on over 100 crystals, our DFT code's and VASP's mean charges of an element differed by 0.01 e in the median, and by about 0.3 e at most, in perchlorates, where our DFT code's match a calculation with all the electrons."}, "notes": ["A Bader charge is not an oxidation state: in a salt it's usually smaller, and in an alloy it also counts how the atoms share the space.", "Our own script averages the atoms' charges, and gives any maximum of the density on a bond between two like atoms of a non-metal or metalloid to those atoms.", "The remaining notes are on the crystal's structure and ground state.", "The gap in r²SCAN+rVV10 is typically 20 to 30% too narrow, by our tests."], "structure": {"cell": {"a": 3.905, "b": 14.523, "c": 10.3}, "sites": [["Rb", "4c", 0, 0.2591, 0.25], ["Lu", "4a", 0, 0, 0], ["Zn", "4c", 0, 0.5407, 0.25], ["S", "4c", 0, 0.9443, 0.25], ["S", "8f", 0, 0.3799, 0.5578]], "relaxed_in": "r²SCAN+rVV10", "starting_structure": "a calculated one from the Open Quantum Materials Database"}, "values": {"mean_charges_e": {"Rb": 0.83, "Lu": 1.99, "Zn": 0.85, "S": -1.23}, "mean_basin_volumes_Å3": {"Rb": 27.1, "Lu": 13.5, "Zn": 12.5, "S": 31.0}}, "ground_state": {"method": "r²SCAN+rVV10", "program": "our DFT code", "energy_above_hull_meV_per_atom": 2, "magnetic_order": "none"}, "run_times": {"this_property": ["Our DFT code, r²SCAN+rVV10 single point with Bader charges (12 atoms, 144 k-points): 30 s on 4 vCPUs (Intel Xeon)."]}}